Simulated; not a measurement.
{"formula": "Ti5Mn", "space_group": "P4/mmm", "property": "altermagnetism and spin splitting", "method": {"name": "r²SCAN", "program": "dft", "known_error": "Its classing of a given order agreed with a second analysis for all 137 antiferromagnets in our tests, so it is as sure as the calculated order and structure."}, "notes": ["The remaining notes are on the crystal's structure and ground state.", "r²SCAN can give a metal moments that are too large, or that the real one lacks, and can choose the wrong order."], "values": {"is_altermagnet": false, "largest_spin_moment_within_a_sphere_μB": 0.79}, "structure": {"cell": {"a": 3.001, "c": 10.712}, "sites": [["Ti", "1a", 0, 0, 0], ["Ti", "2g", 0, 0, 0.3678], ["Ti", "2h", 0.5, 0.5, 0.1805], ["Mn", "1d", 0.5, 0.5, 0.5]], "relaxed_in": "r²SCAN", "starting_structure": "a calculated one from the Alexandria database"}, "ground_state": {"method": "r²SCAN", "program": "dft", "energy_above_hull_meV_per_atom": 62, "magnetic_order": "antiferromagnetic"}, "notes_on_the_results": {"notes": ["In the calculated order, spins are opposed in all of the Ti3–Ti3 pairs at 3.00 Å and in all at 3.87 Å. An element's sites are numbered as they come in the structure. The real crystal's pattern can be another.", "It isn't an altermagnet, since a translation takes one spin's atoms to the other's, which makes the two spins' bands the same at every k-point. None of the orders that were searched is one."]}}